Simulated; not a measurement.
{"formula": "Co21Ga1.5Ti0.5B6", "space_group": "Fm-3m", "property": "random alloy", "of": {"alloy": "Co21(Ga1-xTix)2B6", "x": 0.25}, "method": {"name": "r²SCAN on a special quasirandom cell of 116 atoms, at 0 K and without the entropy of mixing", "program": "The DFT code, and icet 4.0 for the arrangement", "known_error": "We have no test on such alloys, and in our tests on eight alloys of two metals, the mixing energy missed the measured or fitted one by 17 meV per atom on average, and by 48 in Cu–Au."}, "notes": ["In our tests two codes' mixing energies differed by up to 1.3 meV per atom, which here would be 0.10 eV in the interaction parameter.", "In our tests on metals, r²SCAN made strong magnets' moments 14% too large on average, and gave moments to many that have no magnetic order, which can also shift a mixing energy.", "The cell holds only 2 Ti atoms, so it is a rough stand-in for a random alloy.", "The distances are means over each shared site's 4 nearest atoms.", "r²SCAN puts the magnetic metals Cr, Fe and Co too low in energy beside many of their compounds, so one that has been made can seem unstable, most of all where that element is among its competing phases. In our tests, the formation energies of CoSb, Co₂P, Zr₂Co, HfCo₂, FeGe, FeSi and Cr₃Si lay about 0.1 to 0.2 eV per atom above measured ones, but those of Pt's alloys with Cr or Fe (CrPt₃, FePt, FePt₃ and Fe₃Pt) lay about as far below."], "caution": "Some of these results are doubtful; see the notes after them.", "values": {"mixing_energy_meV_per_atom": -0.3, "interaction_parameter_eV_per_shared_site": -0.024, "formation_energy_eV_per_atom": -0.139, "net_spin_moment_μB_per_atom": 0.9, "mean_sizes_of_spin_moments_in_atomic_spheres_μB": {"Co": 1.36, "Ti": 0.38, "B": 0.09}, "density_g_per_cm3": 8.45, "volume_Å3_per_atom": 9.7, "volume_above_vegards_law_percent": 0.0, "mean_nearest_neighbour_distances_Å": {"Co–Ga": 2.37, "Co–Ti": 2.38}}, "structure": {"cell": {"a": 10.401}, "sites": [["Co", "4a", 0, 0, 0], ["Co", "32f", 0.382, 0.382, 0.382], ["Co", "48h", 0, 0.1706, 0.1706], [{"Ga": 0.75, "Ti": 0.25}, "8c", 0.25, 0.25, 0.25], ["B", "24e", 0.277, 0, 0]], "relaxed_in": "r²SCAN", "starting_structure": "one between the relaxed Co21Ga2B6 and Ti2Co21B6, both begun in the structure of Co21Ga2B6, which is a calculated one from the Materials Project"}, "ground_state": {"method": "r²SCAN", "program": "dft", "energy_above_hull_meV_per_atom": 37}, "notes_on_the_results": {"notes": ["Those differ slightly, which adds to the error of any difference between the runs, and can by itself fail a check.", "Among measured and predicted phases the hull is of Co, CoB (Pnma), CoGa (Pm-3m) and TiB2 (P6/mmm), and lies 37 meV per atom below the end members in this structure, from which the mixing energy is taken.", "The mixing energy takes the end members on the cell's own k-points, and would be −0.3 meV per atom with them on their usual meshes. In our tests on small cells of metals, the k-points left errors of up to 4 meV per atom in the mixing energy.", "The cell's spins were started in the ferromagnetic order that was found for Co21Ga2B6, but any on Ti as they lie in Ti2Co21B6. No other start was tried, so a lower state may exist, and a real alloy's spins may be disordered. The mixing energy is taken from each end member's own lowest state, which for Ti2Co21B6 is ferromagnetic.", "Co21Ga2B6 has no spin on some or all of the sites of Ti, whose spins were started all parallel, which needn't be their own order.", "Of its spins, 2 of the 2 on Ti ended against the net moment, and none had turned over.", "The structure is the supercell's average, in Co21Ga2B6's symmetry, and the atoms lie up to 0.01 Å from its sites. A learned potential took the relaxation's first steps, and DFT finished it.", "The formation energy is relative to ferromagnetic fcc Co (lower in r²SCAN than its usual form), α-Ga, ω-Ti (lower in r²SCAN than its usual form) and α-rhombohedral B."]}, "run_times": {"this_property": ["r²SCAN single point, 9 runs: from 13 s (29 atoms, 3×3×3 k-mesh, spin-polarised) to 3.9 min (29 atoms, 6×6×6 k-mesh, spin-polarised, light settings) on 4 vCPUs, summing to 14 min.", "r²SCAN relaxation, 4 runs (29 atoms, 5×5×5 k-mesh, spin-polarised): from 15 s to 45 s (both of those: 7 steps) on 16 vCPUs (AMD EPYC), summing to 1.8 min.", "r²SCAN single point, with its SCF unconverged, 5 runs (29 atoms, 6×6×6 k-mesh, spin-polarised, light settings): 5.1 to 46 min each on 4 vCPUs, summing to 88 min.", "r²SCAN single point, with its SCF unconverged (29 atoms, 6×6×6 k-mesh, spin-polarised, light settings): 12 min on 16 vCPUs (AMD EPYC).", "r²SCAN single point, 3 runs (29 atoms, 6×6×6 k-mesh, spin-polarised, light settings): 69 s to 3.2 min each on 16 vCPUs, summing to 7.2 min.", "r²SCAN single point, 2 runs (29 atoms, 6×6×6 k-mesh, spin-polarised, light settings): 2.9 to 4.5 min each on 32 vCPUs.", "r²SCAN single point, 2 runs (29 atoms, 6×6×6 k-mesh, spin-polarised, light settings): 2.0 to 6.6 min each on one H100 GPU.", "r²SCAN single point (29 atoms, 3×3×3 k-mesh, spin-polarised): 76 s on 4 vCPUs (Intel Xeon).", "r²SCAN single point with band energies (29 atoms, 7×7×7 k-mesh, bands at 47 k-points, spin-polarised): 80 s on 4 vCPUs (AMD EPYC 9R45).", "The learned potential PET-OMat, first guess at the structure, which DFT may not use (29 atoms): 11 s on 4 vCPUs (AMD EPYC).", "r²SCAN relaxation, 3 runs (spin-polarised): from 35 s (29 atoms, 5×5×5 k-mesh, 7 steps) to 16 min (116 atoms, 45 k-points, 5 steps) on 16 vCPUs, summing to 17 min.", "r²SCAN single point (29 atoms, 6×6×6 k-mesh, light settings): 22 s on 4 vCPUs (Intel Xeon).", "r²SCAN single point, 14 runs (spin-polarised): from 7 s to 2.8 min (both of those: 29 atoms, 6×6×6 k-mesh, light settings) on 16 vCPUs, summing to 12 min.", "r²SCAN single point (116 atoms, 100 k-points, spin-polarised): 23 min on 32 vCPUs (Intel Xeon).", "r²SCAN single point with band energies (29 atoms, 7×7×7 k-mesh, bands at 47 k-points, spin-polarised): 49 s on 16 vCPUs (Intel Xeon).", "The learned potential PET-OMat, relaxations of the shaken end members, with the choice of their supercell (116 atoms): 43 s on 4 vCPUs (AMD EPYC).", "icet and the learned potential PET-OMat, search for a special quasirandom structure, and its relaxation to start DFT from (116 atoms): 28 s on 4 vCPUs (AMD EPYC).", "r²SCAN relaxation, unconverged (116 atoms, 45 k-points, spin-polarised, 6 steps): 85 min on 16 vCPUs (Intel Xeon).", "Together these used 59 vCPU-hours and 8.6 min of an H100.", "Its runs, timed or not, include those on its pure end members."]}}